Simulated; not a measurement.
{"title": "Selective deposition: a molecule's loss from a full layer of aniline on hydroxylated monoclinic ZrO₂(-111), with 4.5 bridging OH per nm², by H₂O [water]", "notation": "A star marks what is bound to the surface. Where an atom or a bond is called the face's, it may be the layer's.", "scope": "Only a few sorts of loss were searched, and “the by-product” is whatever leaves the layer. No other isomer of what leaves was searched.", "series": [{"series": "Selective deposition: a molecule's loss from a layer of aniline on each surface, by H₂O [water]", "what_changes": "the surface"}, {"series": "Selective deposition: a molecule's loss from a layer of each inhibitor on hydroxylated monoclinic ZrO₂(-111), with 4.5 bridging OH per nm², by H₂O [water]", "what_changes": "the inhibitor"}, {"series": "Selective deposition: a molecule's loss from a layer of aniline on hydroxylated monoclinic ZrO₂(-111), with 4.5 bridging OH per nm², by each co-reactant", "what_changes": "the co-reactant"}], "method": {"slab": "The slab was cut from the bulk crystal, with 3 trilayers, of which the lowest is held. Water was split on it, at places that were sought with the learned potential PET-MAD and ranked in r²SCAN+rVV10. Its back has the same ending, which is held too. It carries a layer of C₆H₆N from aniline, held by N–Zr bonds, in place of some of the face's OH (aniline + OH* → C₆H₆N* + H₂O), with 3 in the cell, or 2.3 per nm². Learned potentials proposed that packing, and it's full by our own criterion. For each sort of loss up to three molecules were tried, from the half that the potential finds better held (or the nearest pairs, for a disulfide), and the easiest is given. A weaker one may go sooner, and the last ones later. For this record DFT relaxed all but the 45 held atoms of the slab's 159 (Zr₃₆C₁₈H₂₇N₃O₇₅), in a periodic cell of 11.97 by 12.18 Å at 114° (1.33 nm²) that is 30 Å high.", "dft": "Plane-wave PAW DFT, with a cutoff of 540 eV (around which the plane waves fade out), the Γ point alone, Gaussian smearing of 0.01 eV and a dipole correction. Each gas is one molecule in a box, at the same cutoff. Structures were converged on r²SCAN+rVV10's own forces, to 0.03 eV/Å unless a doubt says otherwise, by our optimiser, in which a learned potential only chooses the next point. Each energy is then a single point with a search for lower electronic states, magnetic ones included. The values in HSE06-D3(BJ), optB88-vdW, rev-vdW-DF2 and ωB97M-V are such single points on r²SCAN+rVV10's structures, and not those methods' own minima or saddles.", "search_for_poses": "The bound state is the lowest unreacted one that the searches for reactions met, so only places near the reacting sites were tried.", "search_for_reactions": "The sorts of reaction were chosen by rule, from the molecule's groups and the face's sites. Each was searched with the potential PET-MAD (PET-MAD-S 1.6, learned from r²SCAN without spin), with D3(BJ) added, from many docked starts at a few sites of each kind, by climbing from half-made bonds and by driving them. DFT followed the likeliest paths of the likeliest sorts, going by their tops and by how firmly their products are held. A product is its own path's, and a lower one may lie at another site. A saddle has a negative curvature in DFT, and was followed down on both sides. No barrier was searched for between the gas, the bound state and a path's own start. A lower path, or another reaction altogether, may exist.", "warnings": "The optimiser's points go through the program's interface for dynamics, which can warn of a trajectory's energy whenever the search jumps to an unrelated structure. A real change of electronic state at a given structure shows against its single point, and is then listed as a doubt.", "states": "All of these are r²SCAN+rVV10's, unless a key names another method. An atom's number is its place in the cell, and a bonded neighbour is any atom within about 1.3 times the sum of the covalent radii, which at a saddle can be a mere contact. Energies count from the surface before the step, with any arriving gas far away. An imaginary wavenumber is from DFT's curvature along a direction that the optimiser's model gave, so its size is a lower limit. A slab's gap and edges are those of the whole thin slab at its k-points, surface states and underside included, so they aren't the material's own. Where a molecule has no bound empty level, its LUMO is a state of its box. The dipole is the whole cell's, and is positive where its positive end is on top. Lists of vibrations hold the other atoms still, and so can give a smaller imaginary one. Positions are those of the molecule and the atoms that hold it, with the vacuum along +z."}, "known_errors": ["This method's transition states missed our check against measurements: r²SCAN+rVV10 put 18 of 19, mostly of small molecules on silicon and metals, lower against the gas than experiments do, and was off by 0.38 eV on average (76% of their mean size, or 3.7 decades in a rate at 250 °C), and rev-vdW-DF2 by 0.30 eV (59%). A second check judged r²SCAN+rVV10's mean errors by pass marks that we fixed beforehand. Its measurements are mostly of small molecules, and its desorptions mostly of weakly bound ones, near 200 K. The 55 free-energy barriers to desorption from metals were 22% off, mostly too high, which passes, but is no better than guessing one value for all (rev-vdW-DF2 was 30% off, mostly too low, and misses). Without Au and Ag r²SCAN+rVV10's error is 32%, which would miss. The 31 on bare oxides and graphite were 18% off, which passes (rev-vdW-DF2 was 29% off, and misses). The 20 prefactors of desorption were 1.5 decades off, mostly too high, which only just passes, but is no better than guessing one value for all. The 16 free-energy barriers to a first reaction on metals were 26% off, mostly too low, which misses (rev-vdW-DF2 was 26% off, mostly too low, and misses). The 14 free-energy barriers to a layer's decomposition on metals were 51% off, mostly too high, which misses, and is no better than guessing one value for all (rev-vdW-DF2 was 50% off, and misses). The worst was four times too high, in a perfect layer that left its fragments no free site, and 3 more layers gave no value. The 10 chances that a precursor reacts at a collision were 4.2 decades off, too high in 8, which misses, and is no better than guessing one value for all (rev-vdW-DF2 was 4.0 decades off, too high in 8, and misses). About half of those references are our estimates from the dose that saturates a face, whereas the calculation is for its best site. The 12 chances that H₂ or CH₄ reacts at a collision with a metal were 1.6 decades off, too high in 12, which passes (rev-vdW-DF2 was 1.0 decades off, too high in 10, and passes). The 43 full layers' densities were 27% off, which misses. On metals the outcome was right for 42 of 43 molecules that react on heating, and 18 of 27 that leave whole, which misses. Another 5 of its slowest cases hadn't ended. No rate was checked for a precursor of Mo, Ru or Hf, on a native oxide, or for any precursor on a layer.", "Outside the rates, energies are electronic ones, extrapolated to no smearing, with no zero-point, thermal or entropy terms and no spin–orbit coupling. They hold for this slab and coverage, and the slab's size wasn't varied for this case.", "The layer is one small, perfect patch, and its neighbours' rearranging adds noise to every energy. A molecule beside a gap, a step or an earlier loss may go much sooner. One that has made further bonds to the face or to its neighbours, which this layer leaves out, may go much later.", "These are calculated steps on ideal slabs, and no forecast of whether or where a film grows, even where the methods agree. A rule that we built on such steps called 22 of 50 published cases of selective deposition rightly (44%), where always saying “no selectivity” gets 25."], "binding": {"value": {"quantity": "adsorption energy, which is negative where it binds. With its sign turned it's the barrier to desorption, if none lies in the way of adsorption", "eV": {"r²SCAN+rVV10": -1.0, "HSE06-D3(BJ)": -0.89, "optB88-vdW": -0.88, "rev-vdW-DF2": -0.83, "ωB97M-V": -0.96}, "agreement": "The slab's 5 methods with dispersion agree on the sign, and span 0.17 eV, or 17% of r²SCAN+rVV10's value."}, "held_by": "1 bond between its O and the face's Zr, 1 hydrogen bond between its O and the face's H and 1 hydrogen bond between its H and the face's O", "shortest_distances_Å": {"its O to the face's Zr": 2.33, "its O to the face's H": 2.11, "its H to the face's O": 2.19}, "states": {"the surface alone": {"bonded_neighbours_Å": {"Zr103": "O82 1.98, O111 2.09, O86 2.13, O107 2.16, O117 2.20, O114 2.20"}, "bader_charges_e": {"Zr103": 2.67}, "gap_eV": {"r²SCAN+rVV10": 2.84, "HSE06-D3(BJ)": 3.6}, "band_edges_from_the_vacuum_eV": {"r²SCAN+rVV10": {"highest_filled": -5.13, "lowest_empty": -2.29}, "HSE06-D3(BJ)": {"highest_filled": -5.51, "lowest_empty": -1.91}}, "dipole_e_Å": -0.15}, "the free molecule": {"bonded_neighbours_Å": {"O160": "H161 0.96, H162 0.96", "H161": "O160 0.96"}, "bader_charges_e": {"O160": -1.13, "H161": 0.57}, "homo_lumo_gap_eV": {"r²SCAN+rVV10": 7.22, "HSE06-D3(BJ)": 7.97}}, "the bound molecule": {"bonded_neighbours_Å": {"Zr103": "O82 2.04, O111 2.09, O86 2.15, O107 2.17, O114 2.23, O117 2.24, O160 2.33", "O160": "H162 0.97, H161 0.97, Zr103 2.33", "H161": "O160 0.97"}, "bader_charges_e": {"Zr103": 2.7, "O160": -1.22, "H161": 0.62, "sum over the atoms from the gas": 0.01}, "gap_eV": {"r²SCAN+rVV10": 2.88, "HSE06-D3(BJ)": 3.64}, "dipole_e_Å": 0.05}}, "vibrations": {"method": "r²SCAN+rVV10, harmonic, with imaginary wavenumbers written as negative", "moving_atoms": "H3O2", "zero_point_energy_less_the_reactants_eV": 0.12, "wavenumbers_per_cm": [3737, 3644, 3400, 1563, 1250, 703, 627, 573, 528, 465, 374, 306, 275, 200, 123]}, "positions_Å": "O82 11.77 2.77 13.17; O86 8.94 3.64 13.49; Zr103 10.71 3.58 14.71; O107 9.78 1.64 14.96; O111 12.04 5.19 14.58; O114 9.60 5.47 15.14; O117 12.50 2.65 15.71; O160 10.44 3.85 17.01; H161 10.23 4.79 17.12; H162 11.20 3.66 17.59"}, "reactions": [{"sort": "the group's replacement by the co-reactant", "equation": "C₆H₆N* + H₂O → aniline + OH*", "reacting_bonds": {"where_the_path's_search_began": "at a Zr atom bonded to one N and six O, for the first molecule that was tried", "bonds_to_form": ["H161–N147", "O160–Zr97"], "bonds_to_break": ["O160–H161"], "bonds_free_to_break_or_stay": ["N147–Zr97", "C149–Zr101"]}, "outcome": "Two saddles were found on the path.", "values": [{"quantity": "barrier, from the bound molecule to the highest saddle", "eV": {"r²SCAN+rVV10": 0.35, "HSE06-D3(BJ)": 0.32, "optB88-vdW": 0.33, "rev-vdW-DF2": 0.33, "ωB97M-V": 0.34}, "agreement": "The slab's 5 methods with dispersion span 0.03 eV, or 9% of r²SCAN+rVV10's value."}, {"quantity": "energy of the highest saddle, from the reactants apart", "eV": {"r²SCAN+rVV10": -0.65, "HSE06-D3(BJ)": -0.56, "optB88-vdW": -0.55, "rev-vdW-DF2": -0.5, "ωB97M-V": -0.63}, "agreement": "The slab's 5 methods with dispersion agree on the sign, and span 0.15 eV, or 23% of r²SCAN+rVV10's value."}, {"quantity": "reaction energy with all the products on the surface, from the reactants apart", "eV": {"r²SCAN+rVV10": -1.17, "HSE06-D3(BJ)": -1.09, "optB88-vdW": -1.13, "rev-vdW-DF2": -1.05, "ωB97M-V": -1.19}, "agreement": "The slab's 5 methods with dispersion agree on the sign, and span 0.14 eV, or 12% of r²SCAN+rVV10's value."}, {"quantity": "reaction energy with the by-product in the gas, from the reactants apart", "eV": {"r²SCAN+rVV10": 0.1, "HSE06-D3(BJ)": 0.35, "optB88-vdW": 0.19, "rev-vdW-DF2": 0.03, "ωB97M-V": 0.19}, "agreement": "The slab's 5 methods with dispersion agree on the sign, and span 0.32 eV, about a value near zero."}, {"quantity": "desorption energy of the by-product, which includes the surface's relaxation afterwards, with no barrier searched for", "eV": {"r²SCAN+rVV10": 1.26, "HSE06-D3(BJ)": 1.44, "optB88-vdW": 1.32, "rev-vdW-DF2": 1.08, "ωB97M-V": 1.38}, "agreement": "The slab's 5 methods with dispersion agree on the sign, and span 0.36 eV, or 29% of r²SCAN+rVV10's value."}], "states": [{"state": "the path's start", "is": "a minimum", "energy_eV": -0.84, "lengths_Å": {"H161–N147": 3.16, "O160–Zr97": 4.22, "O160–H161": 0.98, "N147–Zr97": 2.19, "C149–Zr101": 2.86}, "other_bonds_since_the_reactants": "Zr103–O160 formed"}, {"state": "saddle 1", "is": "a saddle", "energy_eV": -0.65, "lengths_Å": {"H161–N147": 2.11, "O160–Zr97": 4.1, "O160–H161": 0.98, "N147–Zr97": 2.21, "C149–Zr101": 2.9}, "angles_deg": {"O160–H161–N147": 140, "Zr97–N147–H161": 110, "H161–O160–Zr97": 50, "N147–Zr97–O160": 44}, "imaginary_wavenumber_per_cm": 205, "bonded_neighbours_Å": {"Zr97": "O110 2.06, O89 2.17, O95 2.17, O107 2.17, O86 2.19, O77 2.36, N147 2.21", "Zr101": "O80 2.01, O95 2.09, O106 2.14, O112 2.15, O110 2.20, O90 2.24", "N147": "H154 1.01, C148 1.39, Zr97 2.21", "C149": "H155 1.08, C150 1.39, C148 1.41", "O160": "H162 0.97, H161 0.98, Zr103 2.38", "H161": "O160 0.98"}, "bader_charges_e": {"Zr97": 2.65, "Zr101": 2.64, "N147": -1.3, "C149": -0.12, "O160": -1.21, "H161": 0.6}, "gap_eV": {"r²SCAN+rVV10": 2.94, "HSE06-D3(BJ)": 3.7}, "dipole_e_Å": 0.09, "other_bonds_since_the_reactants": "Zr103–O160 formed"}, {"state": "intermediate 1", "is": "a minimum", "energy_eV": -1.5, "lengths_Å": {"H161–N147": 1.04, "O160–Zr97": 3.79, "O160–H161": 1.84, "N147–Zr97": 2.46, "C149–Zr101": 3.26}, "bonded_neighbours_Å": {"Zr97": "O110 2.06, O107 2.12, O89 2.14, O86 2.16, O95 2.17, O77 2.20, N147 2.46", "Zr101": "O80 2.00, O95 2.13, O112 2.13, O106 2.14, O110 2.18, O90 2.25", "N147": "H154 1.02, H161 1.04, C148 1.41, Zr97 2.46", "C149": "H155 1.08, C150 1.39, C148 1.40", "O160": "H162 0.96, Zr103 2.08", "H161": "N147 1.04"}, "bader_charges_e": {"Zr97": 2.65, "Zr101": 2.65, "N147": -1.23, "C149": -0.05, "O160": -1.24, "H161": 0.49}, "gap_eV": {"r²SCAN+rVV10": 2.89, "HSE06-D3(BJ)": 3.66}, "dipole_e_Å": 0.0, "other_bonds_since_the_reactants": "Zr103–O160 formed"}, {"state": "saddle 2", "is": "a saddle", "energy_eV": -1.13, "lengths_Å": {"H161–N147": 1.01, "O160–Zr97": 2.72, "O160–H161": 2.3, "N147–Zr97": 2.47, "C149–Zr101": 3.16}, "angles_deg": {"O160–H161–N147": 104, "Zr97–N147–H161": 100, "H161–O160–Zr97": 68, "N147–Zr97–O160": 63}, "imaginary_wavenumber_per_cm": 77, "bonded_neighbours_Å": {"Zr97": "O110 2.11, O107 2.12, O95 2.14, O86 2.18, O89 2.19, O77 2.32, O160 2.72, N147 2.47", "Zr101": "O80 1.99, O112 2.13, O95 2.14, O106 2.15, O110 2.16, O90 2.27", "N147": "H161 1.01, H154 1.03, C148 1.42, Zr97 2.47", "C149": "H155 1.08, C150 1.39, C148 1.40", "O160": "H162 0.96, Zr103 2.10, Zr97 2.72", "H161": "N147 1.01"}, "bader_charges_e": {"Zr97": 2.67, "Zr101": 2.64, "N147": -1.21, "C149": -0.06, "O160": -1.24, "H161": 0.43}, "gap_eV": {"r²SCAN+rVV10": 2.86, "HSE06-D3(BJ)": 3.63}, "dipole_e_Å": -0.03, "other_bonds_since_the_reactants": "Zr103–O160 formed"}, {"state": "the path's end", "is": "a minimum", "energy_eV": -1.17, "lengths_Å": {"H161–N147": 1.01, "O160–Zr97": 2.35, "O160–H161": 2.52, "N147–Zr97": 2.5, "C149–Zr101": 3.22}, "bonded_neighbours_Å": {"Zr97": "O110 2.13, O107 2.14, O95 2.14, O86 2.21, O89 2.21, O160 2.35, O77 2.39, N147 2.50", "Zr101": "O80 1.99, O95 2.13, O112 2.13, O106 2.16, O110 2.16, O90 2.27", "N147": "H161 1.01, H154 1.03, C148 1.41, Zr97 2.50", "C149": "H155 1.08, C150 1.39, C148 1.40", "O160": "H162 0.96, Zr103 2.17, Zr97 2.35", "H161": "N147 1.01"}, "bader_charges_e": {"Zr97": 2.67, "Zr101": 2.64, "N147": -1.21, "C149": -0.06, "O160": -1.25, "H161": 0.41}, "gap_eV": {"r²SCAN+rVV10": 2.87, "HSE06-D3(BJ)": 3.65}, "dipole_e_Å": -0.01, "other_bonds_since_the_reactants": "Zr103–O160 formed"}, {"state": "the surface after the step", "is": "a minimum", "lengths_Å": {"O160–Zr97": 2.21}, "bonded_neighbours_Å": {"Zr97": "O110 2.08, O107 2.16, O95 2.18, O89 2.18, O86 2.19, O160 2.21, O77 2.25", "Zr101": "O80 1.99, O95 2.11, O112 2.13, O106 2.14, O110 2.20, O90 2.26", "O160": "H162 0.96, Zr97 2.21, Zr103 2.34"}, "bader_charges_e": {"Zr97": 2.68, "Zr101": 2.64, "O160": -1.25}, "gap_eV": {"r²SCAN+rVV10": 2.8, "HSE06-D3(BJ)": 3.57}, "band_edges_from_the_vacuum_eV": {"r²SCAN+rVV10": {"highest_filled": -5.07, "lowest_empty": -2.28}, "HSE06-D3(BJ)": {"highest_filled": -5.46, "lowest_empty": -1.89}}, "dipole_e_Å": -0.12, "other_bonds_since_the_reactants": "Zr103–O160 formed"}, {"state": "the leaving gas", "is": "a molecule of C₆H₇N", "lengths_Å": {"H161–N147": 1.01}, "bonded_neighbours_Å": {"N147": "H154 1.01, H161 1.01, C148 1.39", "C149": "H155 1.08, C150 1.39, C148 1.40", "H161": "N147 1.01"}, "bader_charges_e": {"N147": -1.15, "C149": -0.02, "H161": 0.39}, "homo_lumo_gap_eV": {"r²SCAN+rVV10": 4.29, "HSE06-D3(BJ)": 5.05}}], "vibrations_at_its_top": {"method": "r²SCAN+rVV10, harmonic, with imaginary wavenumbers written as negative", "moving_atoms": "C6H8NO", "zero_point_energy_less_the_reactants_eV": 0.09, "wavenumbers_per_cm": [3710, 3520, 3496, 3176, 3166, 3157, 3147, 3132, 1621, 1594, 1589, 1509, 1473, 1358, 1331, 1278, 1195, 1182, 1168, 1084, 1044, 1032, 999, 983, 924, 857, 840, 779, 770, 730, 697, 633, 601, 571, 540, 491, 425, 320, 275, 235, 215, 183, 143, 118, 94, 62, 53, -223]}, "positions_Å": {"saddle 1": "O77 7.31 1.99 12.08; O80 4.55 2.95 12.45; O86 8.95 3.63 13.49; O89 8.12 0.05 13.73; O90 2.49 3.76 13.70; O95 6.55 3.91 14.33; Zr97 7.71 2.07 14.41; Zr101 4.55 3.31 14.43; Zr103 10.73 3.58 14.71; O106 4.12 5.35 14.96; O107 9.75 1.62 14.99; O110 5.74 1.47 14.56; O112 3.32 1.70 15.14; N147 7.71 2.61 16.55; C148 6.79 3.30 17.34; C149 5.41 3.09 17.19; C150 4.46 3.86 17.86; C151 4.87 4.85 18.75; C152 6.23 5.02 18.97; C153 7.18 4.26 18.29; H154 8.48 2.24 17.09; H155 5.09 2.23 16.62; H156 3.41 3.67 17.70; H157 4.14 5.46 19.27; H158 6.57 5.76 19.69; H159 8.23 4.43 18.50; O160 10.39 3.66 17.06; H161 9.42 3.74 17.03; H162 10.72 4.49 17.44", "the surface after the step": "O77 7.30 1.99 12.14; O80 4.57 2.92 12.48; O86 8.95 3.68 13.39; O89 8.09 0.02 13.73; O90 2.48 3.77 13.71; O95 6.58 3.91 14.41; Zr97 7.77 2.09 14.33; Zr101 4.57 3.30 14.43; Zr103 10.62 3.56 14.73; O106 4.14 5.31 15.03; O107 9.83 1.53 14.70; O110 5.82 1.53 14.78; O112 3.32 1.74 15.14; O160 8.73 3.11 16.05; H162 8.33 3.88 16.46"}}], "rates": {"about": "Rates are by transition-state theory, from each named method's energies on r²SCAN+rVV10's structures, with a value for each temperature. The spread is the range of the methods' logarithms. rev-vdW-DF2 and optB88-vdW are close kin, so their agreement shows little. Gases are ideal, with their translation, rigid rotation, symmetry number and spin. Calculated vibrations are r²SCAN+rVV10's harmonic ones, of the whole molecule and of the surface's light atoms that it engages. A small imaginary one counts as real, and any under 50 cm⁻¹ is raised to that. Every site is taken to cover 0.2 nm², to match the calculated one, to ignore its neighbours and to trap each molecule that strikes it while it's empty. Desorption follows from that by detailed balance. “At once” marks a constant over kT/h, about 10¹³ s⁻¹, where this theory fails and no spread is given. A reaction's rate is how fast an unreacted site is converted for good, if that were its only reaction. A layer's group that leaves as a molecule counts as lost only once it's in the gas. The rate includes the wait for a molecule, so it can't exceed the collisions, and methods that all reach that limit may still differ on the barrier. Tunnelling, other conformers and a weakly bound molecule's free gliding are left out, so the spread isn't the whole error. These are single steps on an ideal face, and not rates of growth.", "celsius": [150, 250, 350, 450], "gas_pressure_Pa": 10, "log10_collisions_with_a_site_per_second": [4.8, 4.7, 4.7, 4.7], "the_whole_molecule": {"vibrations": "calculated", "entropy_of_adsorption_J_per_mol_K_at_250_C_and_1_bar": -147, "desorption": {"log10_prefactor_per_second_at_250_C": 16.2, "arrhenius_activation_energy_eV_at_250_C": {"r²SCAN+rVV10": 0.88, "rev-vdW-DF2": 0.71, "optB88-vdW": 0.76, "HSE06-D3(BJ)": 0.77, "ωB97M-V": 0.84}, "log10_rate_constant_per_second": {"r²SCAN+rVV10": [5.8, 7.8, 9.1, 10.1], "rev-vdW-DF2": [7.8, 9.4, 10.5, 11.2], "optB88-vdW": [7.2, 8.9, 10.1, 10.9], "HSE06-D3(BJ)": [7.1, 8.8, 10.0, 10.8], "ωB97M-V": [6.1, 8.1, 9.4, 10.3], "spread": [2.0, 1.6, 1.4, 1.1]}}, "log10_share_of_sites_taken_if_it_did_not_react": {"r²SCAN+rVV10": [-1.0, -3.0, -4.4, -5.4], "rev-vdW-DF2": [-3.0, -4.7, -5.8, -6.6], "optB88-vdW": [-2.4, -4.2, -5.4, -6.2], "HSE06-D3(BJ)": [-2.3, -4.1, -5.3, -6.2], "ωB97M-V": [-1.4, -3.3, -4.7, -5.6], "spread": [2.0, 1.7, 1.4, 1.2]}}, "reactions": [{"equation": "C₆H₆N* + H₂O → aniline + OH*", "note": "Its path passes through a minimum at -1.50 eV in r²SCAN+rVV10, and its rate includes the wait there, with another state's vibrations standing in for that minimum's.", "vibrations": "calculated", "over_its_transition_state_from_the_bound_molecule": {"log10_prefactor_per_second_at_250_C": 12.8, "arrhenius_activation_energy_eV_at_250_C": {"r²SCAN+rVV10": 0.34, "rev-vdW-DF2": 0.32, "optB88-vdW": 0.32, "HSE06-D3(BJ)": 0.31, "ωB97M-V": 0.33}, "log10_rate_constant_per_second": {"r²SCAN+rVV10": [8.8, 9.6, 10.1, 10.5], "rev-vdW-DF2": [9.1, 9.8, 10.3, 10.6], "optB88-vdW": [9.1, 9.8, 10.3, 10.6], "HSE06-D3(BJ)": [9.1, 9.8, 10.3, 10.7], "ωB97M-V": [8.9, 9.7, 10.2, 10.6], "spread": [0.3, 0.2, 0.2, 0.2]}}, "log10_reverse_rate_constant_per_second": {"r²SCAN+rVV10": [8.0, 9.1, 9.8, 10.4], "rev-vdW-DF2": [7.7, 8.8, 9.6, 10.2], "optB88-vdW": [7.3, 8.5, 9.3, 10.0], "HSE06-D3(BJ)": [7.9, 9.0, 9.7, 10.3], "ωB97M-V": [7.5, 8.7, 9.5, 10.1], "spread": [0.7, 0.6, 0.5, 0.4]}, "desorption_of_its_by_product": {"log10_prefactor_per_second_at_250_C": 18.4, "arrhenius_activation_energy_eV_at_250_C": {"r²SCAN+rVV10": 1.13, "rev-vdW-DF2": 0.95, "optB88-vdW": 1.18, "HSE06-D3(BJ)": 1.31, "ωB97M-V": 1.24}, "log10_rate_constant_per_second": {"r²SCAN+rVV10": [4.9, 7.5, 9.3, 10.5], "rev-vdW-DF2": [7.1, 9.3, 10.8, 11.8], "optB88-vdW": [4.3, 7.0, 8.8, 10.1], "HSE06-D3(BJ)": [2.8, 5.8, 7.8, 9.3], "ωB97M-V": [3.6, 6.5, 8.4, 9.7], "spread": [4.3, 3.5, 3.0, 2.5]}}, "log10_chance_that_a_colliding_molecule_reacts_before_it_leaves": {"r²SCAN+rVV10": [-0.3, -0.2, -0.2, -0.2], "rev-vdW-DF2": [-0.1, -0.2, -0.4, -0.7], "optB88-vdW": [-1.1, -0.7, -0.6, -0.6], "HSE06-D3(BJ)": [-3.0, -2.2, -1.6, -1.3], "ωB97M-V": [-1.1, -0.7, -0.5, -0.4], "spread": [2.9, 2.0, 1.4, 1.1]}, "log10_rate_per_site_per_second": {"r²SCAN+rVV10": [0.9, 4.1, 4.5, 4.4], "rev-vdW-DF2": [3.2, 4.5, 4.3, 3.9], "optB88-vdW": [0.3, 3.6, 4.1, 4.1], "HSE06-D3(BJ)": [-2.0, 1.8, 3.1, 3.4], "ωB97M-V": [-0.5, 3.1, 4.2, 4.2], "spread": [5.2, 2.7, 1.4, 1.0]}}]}, "notes_on_the_results": {"doubts": ["Every OH bridges two Zr, whereas half of those on the like face of HfO₂ are terminal, so the two differ in their sites as well as their cation."]}, "run_times": ["r²SCAN+rVV10 relaxation, with the learned potential PET-MAD choosing the steps, 5 runs (148 to 162 atoms): 88 to 110 s each on 16 vCPUs (AMD EPYC).", "r²SCAN+rVV10 single point, with a search for lower electronic states, 10 runs (148 to 162 atoms): 234 to 340 s each on 16 vCPUs (AMD EPYC, Intel Xeon).", "r²SCAN+rVV10 relaxation of a molecule in the DFT code, with the learned potential PET-MAD choosing the steps, 2 runs (3 to 14 atoms): 14 to 38 s each on 8 vCPUs (AMD EPYC).", "r²SCAN+rVV10 single point of a molecule in the DFT code, with a search for lower electronic states, 2 runs (3 to 14 atoms): 15 to 69 s each on 8 vCPUs (AMD EPYC, Intel Xeon).", "search for the step's paths with the learned potential PET-MAD and D3(BJ) (162 atoms): 8,690 s on 32 vCPUs (AMD EPYC).", "r²SCAN+rVV10 search for saddles and their ends in the DFT code, with the learned potential PET-MAD choosing the steps (162 atoms): 1,373 s on 16 vCPUs (AMD EPYC).", "anneals by molecular dynamics, and relaxations with a learned potential, and not DFT (148 atoms): 56 s on one shared H100.", "rev-vdW-DF2 single point of a molecule in the DFT code, with a search for lower electronic states, 2 runs (3 to 14 atoms): 9 to 40 s each on 8 vCPUs (AMD EPYC, Intel Xeon).", "optB88-vdW single point of a molecule in the DFT code, with a search for lower electronic states, 2 runs (3 to 14 atoms): 16 to 33 s each on 8 vCPUs (AMD EPYC, Intel Xeon).", "HSE06-D3(BJ) single point of a molecule in the DFT code, with a search for lower electronic states, 2 runs (3 to 14 atoms): 10 to 47 s each on 8 vCPUs (AMD EPYC, Intel Xeon).", "ωB97M-V single point of a molecule in the DFT code, with a search for lower electronic states, 2 runs (3 to 14 atoms): 44 to 145 s each on 8 vCPUs (AMD EPYC, Intel Xeon).", "rev-vdW-DF2 single point, with a search for lower electronic states (159 atoms): 77 s on 16 vCPUs (AMD EPYC).", "optB88-vdW single point, with a search for lower electronic states (159 atoms): 72 s on 16 vCPUs (AMD EPYC).", "HSE06-D3(BJ) single point, with a search for lower electronic states (159 atoms): 29 s on one H200.", "ωB97M-V single point, with a search for lower electronic states (159 atoms): 40 s on one H200.", "rev-vdW-DF2 single points on 6 structures in the DFT code, with a search for lower electronic states (162 atoms): 567 s on 16 vCPUs (AMD EPYC).", "optB88-vdW single points on 6 structures in the DFT code, with a search for lower electronic states (162 atoms): 533 s on 16 vCPUs (AMD EPYC).", "HSE06-D3(BJ) single points on 6 structures in the DFT code, with a search for lower electronic states (162 atoms): 109 s on one H200.", "ωB97M-V single points on 6 structures in the DFT code, with a search for lower electronic states (162 atoms): 247 s on one H200.", "r²SCAN+rVV10 force constants by finite differences in the DFT code, 10 runs (148 to 162 atoms): 227 to 1,462 s each on 16 vCPUs (AMD EPYC, Intel Xeon).", "r²SCAN+rVV10 force constants by finite differences in the DFT code, 2 runs (3 to 14 atoms): 57 to 647 s each on 8 vCPUs (AMD EPYC, Intel Xeon)."]}